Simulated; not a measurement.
{"formula": "InAl3As4", "space_group": "P-43m", "property": "a dopant's or impurity's charge states, levels and formation energy", "of": {"defect": "B on Al's site"}, "series": ["Guests on Al's site in InAl3As4 (P-43m)", "B on Al's site in different crystals"], "results": {"r²SCAN": {"method": {"name": "r²SCAN supercell at one k-point, searched from several starting structures in PBEsol, corrected for its size, and set against HSE06's band edges, with the energies of the states that are stable or nearly so from a larger supercell of 96 atoms", "program": "VASP 6.6.1 for the supercells and the alignment of the band edges, and our DFT code for the host's permittivities, gap in HSE06 and competing phases, with our own scripts for the search, the relaxations and the size correction", "known_error": "As it's run here, against 16 measured levels of s and p elements on a site (12 in Si or Ge), this method was 0.09 eV off on average, or 7% of the gap (34% at worst), where guessing mid-gap is 31% off. That passed our mark. It gave no value for 2 more. The tests of the method as it's run here weren't blind: the calculation, and our rules for which values count, were refined after results on those cases had been seen, though nothing was fitted to them. Formation energies were checked only for 8 interstitial 3d metals in Si, and were 0.43 eV (16%) from measured ones on average, and mostly too low.", "formation_energies": "They are VASP's, all shifted by under 0.01 eV, which is our DFT code's difference from it on single points at a charge of 0, each with its own elements. That is because VASP's PAW files here are lighter."}, "values": {"host_band_gap_in_HSE06_eV": 2.15, "stable_charges": [0], "transition_levels": [], "formation_energy_with_fermi_level_at_valence_band_top_eV": {"0": 1.38}, "formation_energy_with_fermi_level_in_mid_gap_eV": 1.38, "growth_for_these_energies": {"favours_the_defect": "most", "chemical_potentials_from_elements_at_0_K_eV": {"B": -0.24, "Al": -1.25}, "in_equilibrium_with": ["the phases into which the crystal would decompose, in its place", "elemental As", "solid B₆As from the Materials Project", "solid AlAs from the Materials Project"]}}, "bader_charges": {"method": "Bader's partition of r²SCAN's density in our DFT code, on VASP's structures and spins, in units of e. They are usually much smaller than formal charges.", "by_the_cell's_charge": {"0": {"guest": 0.27, "atom_that_it_replaces": 2.09, "nearest_neighbours": [{"element": "As", "count": 4, "mean_charge": -1.27, "in_the_perfect_crystal": -1.78}]}}}, "second_code": {"method": "Our DFT code repeated the stable states in r²SCAN as single points on VASP's structures and spins, with its own PAW files and its own energies of the elements. It then searched each for a lower electronic state, with the spin free and the atoms held. The structures, the band edges, any change in a larger supercell and any hydrogen-like estimate are taken from the first calculation, so those aren't checked.", "formation_energy_from_the_elements_in_mid_gap": {"VASP_eV": 2.38, "dft_eV": 2.38, "difference_as_percent": 0.0}, "search_by_charge": {"0": "It found no state more than 0.05 eV lower."}}}, "HSE06": {"method": {"name": "HSE06 supercell at one k-point, with the atoms relaxed from where r²SCAN left them after a search in PBEsol, and corrected for its size, with r²SCAN's changes of energy in a larger supercell of 96 atoms", "program": "Our DFT code, after the semilocal runs in VASP 6.6.1, with our own scripts for the search, the relaxations and the size correction", "known_error": "As it's run here, against 18 measured levels of s and p elements on a site (13 in Si or Ge), this method was 0.08 eV off on average, or 9% of the gap (36% at worst), and mostly too high, where guessing mid-gap is 32% off. That passed our mark. The tests of the method as it's run here weren't blind: the calculation, and our rules for which values count, were refined after results on those cases had been seen, though nothing was fitted to them."}, "values": {"host_band_gap_eV": 2.15, "stable_charges": [0], "transition_levels": []}}, "DD-RSH-CAM": {"method": {"name": "DD-RSH-CAM supercell at one k-point, with the atoms relaxed from where r²SCAN left them after a search in PBEsol, and corrected for its size, with r²SCAN's changes of energy in a larger supercell of 96 atoms", "program": "Our DFT code, after the semilocal runs in VASP 6.6.1, with our own scripts for the search, the relaxations and the size correction", "known_error": "As it's run here, against 16 measured levels of s and p elements on a site (13 in Si or Ge), this method was 0.10 eV off on average, or 10% of the gap (42% at worst), and mostly too high, where guessing mid-gap is 31% off. That passed our mark. It gave no value for 2 more. The tests of the method as it's run here weren't blind: the calculation, and our rules for which values count, were refined after results on those cases had been seen, though nothing was fitted to them."}, "values": {"host_band_gap_eV": 2.26, "stable_charges": [0], "transition_levels": []}}}, "agreement": "The functionals r²SCAN, HSE06 and DD-RSH-CAM agree that this defect stays neutral, with no donor or acceptor level. These results aren't independent: the hybrids start from r²SCAN's structures and spins, or from each other's, and try no other charge, and r²SCAN takes HSE06's band edges.", "formation_energy_from_the_elements_in_mid_gap": {"about": "The guest comes from its element at 0 K, and any atom that it replaces returns to its own, so no compound limits their chemical potentials. The Fermi level is in the middle of HSE06's gap, and each method has its own lowest charge there. The elements have r²SCAN's structures and magnetic orders in each method, but for weak moments and moves worth under 0.05 eV, and any change that r²SCAN found in a larger supercell is added in each. Unless it's noted otherwise, the r²SCAN and rev-vdW-DF2 values are VASP's, shifted by our DFT code's difference from it on single points in r²SCAN. The HSE06 value comes from the same code and supercells as its levels, with no dispersion forces. The rev-vdW-DF2 value comes from single points in VASP on r²SCAN's structures and spins, at each charge within 0.5 eV of the lowest in r²SCAN. HSE06's and rev-vdW-DF2's formation energies haven't been checked against measurements.", "r²SCAN": {"program": "VASP, shifted towards our DFT code", "charge": 0, "energy_eV": 2.38}, "HSE06": {"program": "our DFT code", "charge": 0, "energy_eV": 2.37, "by_charge_with_fermi_level_at_valence_band_top_eV": {"0": 2.37}}, "rev-vdW-DF2": {"program": "VASP, shifted towards our DFT code", "charge": 0, "energy_eV": 2.0}, "agreement": {"on_the_sign": "they agree", "spread_eV": 0.38, "spread_as_percent_of_the_mean_size": 17}}, "explaining_quantities": {"about": "These are for the first supercell, and the charges that came out stable, except those whose energy is only an estimate. Each functional relaxes from the last one's structure, and stops once it's predicted to gain under 8 meV more (16 in r²SCAN, after its first step), so distances may be a few hundredths of an Å off its own minimum, or still the last one's. One k-point can split bonds that should be equal, by as much as 6% for a soft centre in a narrow gap, and so a splitting of that size doesn't show a real distortion. A guest's move off its site may be false too. Orbitals are Kohn–Sham ones at the supercell's one k-point, which misses the band edges, and count from that functional's own valence-band top with no correction for the cell's charge, so they aren't transition levels. The nearest atoms needn't all be bonded.", "host_band_edges_on_r²SCAN's_structure_with_the_mean_potentials_aligned": {"r²SCAN": {"valence_band_top_eV": 0.0, "conduction_band_bottom_eV": 1.87}, "HSE06": {"valence_band_top_eV": -0.21, "conduction_band_bottom_eV": 1.94}}, "host_static_permittivity_in_r²SCAN_principal_values": [11.2, 11.2, 11.2], "r²SCAN": {"moments_and_shares": "within VASP's atomic spheres", "nearest_atoms_of_the_replaced_atom_Å": {"As": [2.47, 2.47, 2.47, 2.47]}, "by_charge": {"0": {"no_atom_moved_in_this_functional": true, "nearest_atoms_Å": {"As": [2.16, 2.17, 2.17, 2.17]}, "guest_off_its_site_Å": 0.01, "largest_move_of_a_host_atom_Å": 0.31, "the_cell's_moment_μB": 0, "highest_filled_orbital": {"eV": -0.36, "percent_on_the_guest": 0}, "lowest_empty_orbital": {"eV": 2.21, "percent_on_the_guest": 8}}}}, "HSE06": {"moments_and_shares": "Hirshfeld's and Voronoi's, in our DFT code", "nearest_atoms_of_the_replaced_atom_Å": {"As": [2.47, 2.47, 2.47, 2.47]}, "by_charge": {"0": {"no_atom_moved_in_this_functional": true, "nearest_atoms_Å": {"As": [2.16, 2.17, 2.17, 2.17]}, "guest_off_its_site_Å": 0.01, "largest_move_of_a_host_atom_Å": 0.31, "the_cell's_moment_μB": 0, "highest_filled_orbital": {"eV": -0.4, "percent_on_the_guest": 0}, "lowest_empty_orbital": {"eV": 2.52, "percent_on_the_guest": 3}}}}, "DD-RSH-CAM": {"moments_and_shares": "Hirshfeld's and Voronoi's, in our DFT code", "nearest_atoms_of_the_replaced_atom_Å": {"As": [2.47, 2.47, 2.47, 2.47]}, "by_charge": {"0": {"no_atom_moved_in_this_functional": true, "nearest_atoms_Å": {"As": [2.16, 2.17, 2.17, 2.17]}, "guest_off_its_site_Å": 0.01, "largest_move_of_a_host_atom_Å": 0.31, "the_cell's_moment_μB": 0, "highest_filled_orbital": {"eV": -0.4, "percent_on_the_guest": 0}, "lowest_empty_orbital": {"eV": 2.61, "percent_on_the_guest": 3}}}}}, "structure": {"host": {"relaxed_in": "r²SCAN", "relaxed_by": "our DFT code", "cell": {"a": 5.781}, "sites": [["In", "1a", 0, 0, 0], ["Al", "3c", 0, 0.5, 0.5], ["As", "4e", 0.2605, 0.2605, 0.2605]], "starting_structure": "an ordered model of a disordered alloy, made by putting other elements into a structure from the Materials Project or the Crystallography Open Database and relaxing it with the learned potential PET-OMat"}, "defect_in_r²SCAN": {"supercell_vectors_Å": [[-5.781, -5.781, 5.781], [-5.781, 5.781, 5.781], [-5.781, 0.0, -11.561]], "the_16_nearest_atoms_from_the_guest_by_charge_Å": {"0": [["As", -1.3, 1.22, -1.22], ["As", 1.31, 1.22, 1.21], ["As", 1.31, -1.22, -1.23], ["As", -1.32, -1.22, 1.22], ["Al", -2.81, 2.82, 0.02], ["Al", 2.81, 2.82, -0.03], ["Al", 2.81, -0.02, 2.82], ["Al", 2.81, -2.83, 0.0], ["Al", -2.82, -2.82, -0.02], ["Al", -2.81, -0.02, -2.83], ["In", -0.01, 2.83, 2.83], ["Al", -2.81, 0.02, 2.84], ["In", -0.01, -2.84, 2.82], ["Al", 2.81, 0.01, -2.85], ["In", 0.02, 2.82, -2.85], ["In", 0.01, -2.84, -2.85]]}}}, "notes": {"on all the methods": ["Charges from +2 to −2 were calculated, in a supercell of 48 atoms whose images lie 10.0 Å apart. There, at one mean-value k-point, away from Γ, VASP relaxed 22 defect structures with PBEsol, and then, with r²SCAN, the best at each charge that the defect held. A relaxation stops, often at its first step in the second functional, once it is predicted to gain under 4 meV more in the first or 8 meV in the second (16 after its first step), and that gain is counted. One that runs out of steps may have up to 50 meV left. The size correction (after Kumagai and Oba) uses a static permittivity of 11.2. Of the structures in PBEsol, 4 began from random distortions, at a charge of 0. Where PBEsol left other forms near the best there, the lowest few were relaxed in r²SCAN too. That stage found no clearly lower state that is counted.", "At a charge of 0, it has 4 As at 2.17 Å, where Al had 4 As at 2.47 Å.", "An electron that might trap itself beside it wasn't sought.", "Only the nearest neighbours are listed, so longer bonds may be left out.", "Every value leaves out spin–orbit coupling, which in r²SCAN narrows the host's gap by 0.10 eV (5%).", "The host was relaxed with its symmetry kept. On a coarser k-mesh that both codes took, VASP's gap with the supercell's PAW files differs from our DFT code's in HSE06 by +0.001 eV (+0.0%), and in DD-RSH-CAM by +0.015 eV (+0.7%).", "DD-RSH-CAM's share of exact exchange comes from the electronic permittivity in r²SCAN, and wasn't made self-consistent. Fitted to the screening in the random-phase approximation on r²SCAN's bands, its inverse range is 1.19 Å⁻¹.", "The search can still miss a lower structure. In 91 settled defects of a random sample, twelve further random starting structures at each charge that they held lowered the least energy at some Fermi level by over 0.1 eV in 11, in r²SCAN's first supercell. The median of those falls was 0.4 eV (17% of the gap), and the largest 1.9 eV. Counting unstable charges too, 27 of 424 states fell by over 0.1 eV. This record's values include no such further random structures.", "To scale any error here, 0.1 eV is 4.6% of this crystal's gap in HSE06. The tests and other runs of ours that the methods' notes cite mostly used earlier builds of the programs."], "on r²SCAN": ["Aligned by the mean electrostatic potential, HSE06's valence-band top lies 0.21 eV below r²SCAN's, and its conduction-band bottom 0.07 eV above r²SCAN's, whose gap is 1.87 eV with the supercell's settings. Unless it is said below, a deep level stays put while those edges move, so its depth changes by that edge's shift.", "With r²SCAN, VASP also relaxed the states that are stable or nearly so in a larger supercell, of 96 atoms whose images lie 14.2 Å apart, and corrected them likewise. That changed their energies by +0.01 eV at 0. The results include those changes, while the structures are the first cell's. Any other charge takes the change of the nearest one that was repeated. Counting from the valence-band top, the first cell alone gave no level in the gap.", "The defect is neutral at every Fermi level, with no level in the gap.", "These energies put the crystal 11 meV per atom above its competing phases of other formulas, which is within the functional's error, so it is taken as level with them, which narrows the chemical potentials' range or fixes them.", "With the Fermi level at the valence-band top, the formation energy is 2.41 eV at a charge of +2 and 6.70 eV at −2. By these runs those charges are never stable, and in a larger cell the defect may not keep them.", "The chemical potentials rest on energies at 0 K in r²SCAN, by our DFT code, of the elements, the host and any competing phases, each relaxed within its symmetry and searched for lower magnetic states in small cells. Those phases were picked from lists of known and predicted crystals by earlier calculations and learned potentials' estimates, so one may have been missed. Unmeasured cells that seem to be only the host with a little of the guest weren't counted."], "on HSE06": ["Our DFT code then relaxed the perfect cell and three of the defect's structures in HSE06, on the same lattice. The perfect cell's atoms hardly moved. The valence-band top and the gap of 2.15 eV are HSE06's by our DFT code for the crystal's own cell, whose atoms were relaxed likewise, but on a k-mesh and with its symmetry kept. That hardly changed the gap.", "At each structure's end our DFT code searched for a lower electronic state, with the net spin free. The atoms were held in that search, so it can miss a state that is lower only once they have moved. For the states that count it found none more than 0.03 eV lower.", "With r²SCAN, VASP also relaxed the states that are stable or nearly so in a larger supercell, of 96 atoms whose images lie 14.2 Å apart, and corrected them likewise. That changed their energies by +0.01 eV at 0. HSE06 wasn't run in that cell, and its energies at those charges are given the same changes. Any other charge takes the change of the nearest one that was repeated.", "The defect is neutral at every Fermi level, with no level found in the gap. No positive state was found to be stable in the gap. No negative state was found to be stable in the gap.", "Counting from the valence-band top, the study from r²SCAN's energies, in the same gap, has no level in the gap.", "The defect's own relaxation in HSE06 gained 0.04 eV at +2, 0.00 eV at 0 and 0.01 eV at −2."], "on DD-RSH-CAM": ["Our DFT code then relaxed the perfect cell and three of the defect's structures in DD-RSH-CAM, on the same lattice. The perfect cell's atoms hardly moved. The valence-band top and the gap of 2.26 eV are DD-RSH-CAM's by our DFT code for the crystal's own cell, whose atoms were relaxed likewise, but on a k-mesh and with its symmetry kept. That hardly changed the gap. DD-RSH-CAM's share of exact exchange falls from 100% at short range to 11% at long range, which is the inverse of the crystal's electronic permittivity, and is half way between at 0.4 Å.", "At each structure's end our DFT code searched for a lower electronic state, with the net spin free. The atoms were held in that search, so it can miss a state that is lower only once they have moved. For the states that count it found none more than 0.03 eV lower.", "With r²SCAN, VASP also relaxed the states that are stable or nearly so in a larger supercell, of 96 atoms whose images lie 14.2 Å apart, and corrected them likewise. That changed their energies by +0.01 eV at 0. DD-RSH-CAM wasn't run in that cell, and its energies at those charges are given the same changes. Any other charge takes the change of the nearest one that was repeated.", "The defect is neutral at every Fermi level, with no level found in the gap. No positive state was found to be stable in the gap (though the crossing (+2/0) lies only 0.46 eV inside the valence band). No negative state was found to be stable in the gap (though the crossing (0/−2) lies only 0.48 eV inside the conduction band).", "Counting from the valence-band top, the study from r²SCAN's energies, in HSE06's gap of 2.2 eV, has no level in the gap.", "The defect's own relaxation in DD-RSH-CAM gained 0.02 eV at +2, 0.00 eV at 0 and 0.01 eV at −2."]}, "run_times": ["HSE06 single point, with a search for lower states, in our DFT code (48 atoms): 143 s on 8 vCPUs (Intel Xeon).", "HSE06 relaxation, with a search for lower states, in our DFT code, 4 runs (48 atoms): 126 to 420 s each on 8 vCPUs (AMD EPYC, Intel Xeon).", "HSE06 band edges of the host in our DFT code, 2 runs (8 atoms): 7 to 12 s each on 16 vCPUs (AMD EPYC).", "HSE06 relaxation of the host's own cell in our DFT code (8 atoms): 13 s on 8 vCPUs (AMD EPYC).", "DD-RSH-CAM single point, with a search for lower states, in our DFT code (48 atoms): 364 s on 8 vCPUs (Intel Xeon).", "DD-RSH-CAM relaxation, with a search for lower states, in our DFT code, 4 runs (48 atoms): 223 to 619 s each on 8 vCPUs (Intel Xeon).", "DD-RSH-CAM band edges of the host in our DFT code, 2 runs (8 atoms): 8 to 15 s each on 16 vCPUs (AMD EPYC).", "DD-RSH-CAM relaxation of the host's own cell in our DFT code (8 atoms): 19 s on 8 vCPUs (AMD EPYC).", "HSE06 single point of a reference in our DFT code, 2 runs (1 to 12 atoms): 11 to 18 s each on 8 vCPUs (AMD EPYC).", "r²SCAN single point, with a search for lower states, in our DFT code, 2 runs (48 atoms): 50 to 53 s each on 8 vCPUs (Intel Xeon).", "r²SCAN single point of a reference in our DFT code, 2 runs (1 to 12 atoms): 2 to 3 s each on 8 vCPUs (AMD EPYC)."]}